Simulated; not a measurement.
{"formula": "BaYAgS3", "space_group": "P2_1/m", "property": "relaxed structure and formation energy", "method": {"name": "r²SCAN+rVV10", "program": "dft"}, "notes": ["A learned potential took the relaxation's first steps, and DFT finished it. No distortion of lower symmetry was looked for, except any that an order of spins or orbitals brings, so the crystal may be unstable against one.", "The hull is built from a list of measured and predicted phases of these elements, in the same method. Most of those were relaxed by a learned potential and then loosely by DFT, which in a few left the potential's cell as it was.", "In our tests the cohesive energies of 22 transition metals missed by 0.4 eV per atom on average, and a compound carries its elements' errors in proportion.", "A label such as S1 counts that element's sites, in the structure's order.", "r²SCAN+rVV10 puts Cu's and Ag's filled d levels too high, so such a compound's gap is typically 0.6 to 1.1 eV too narrow, and can close."], "structure": {"cell": {"a": 8.343, "b": 4.09, "c": 9.112, "beta": 106.06}, "sites": [["Ag", "2e", 0.0909, 0.25, 0.0912], ["Ba", "2e", 0.2081, 0.25, 0.7468], ["Y", "2e", 0.6768, 0.25, 0.6582], ["S", "2e", 0.1078, 0.25, 0.3718], ["S", "2e", 0.5486, 0.25, 0.3469], ["S", "2e", 0.7505, 0.25, 0.9719]], "relaxed_in": "r²SCAN+rVV10", "before_relaxation": {"source": "a calculated one from the Open Quantum Materials Database", "space_group": "P2_1/m", "cell": {"a": 8.37, "b": 4.12, "c": 9.234, "beta": 106.04}, "sites": [["Ag", "2e", 0.0921, 0.25, 0.0938], ["Ba", "2e", 0.2108, 0.25, 0.7494], ["Y", "2e", 0.6782, 0.25, 0.6569], ["S", "2e", 0.1065, 0.25, 0.3721], ["S", "2e", 0.5485, 0.25, 0.3484], ["S", "2e", 0.7499, 0.25, 0.9693]]}}, "values": {"formation_energy_eV_per_atom": -1.911, "energy_above_hull_meV_per_atom": 15, "cohesive_energy_eV_per_atom": 5.07, "band_gap_eV": 1.36, "gap_is_direct": false, "least_direct_gap_eV": 1.42, "density_g_per_cm3": 4.78, "volume_Å3_per_atom": 24.9, "magnetic_order": "none", "dimensions_of_bonding": 3, "is_polar": false, "nearest_neighbours_Å": {"Ag–S": 2.52, "Y–S": 2.74, "Ba–S": 3.16}, "neighbours": {"Ag": "4 S (1 at 2.52, 2 at 2.59 and 1 at 2.75 Å), 2 Ag at 2.80 Å and 2 Y at 3.27 Å [AgS₄ tetrahedron, angles 99 to 117°]", "Ba": "7 S at 3.16 to 3.29 Å", "Y": "6 S at 2.74 to 2.79 Å and 2 Ag at 3.27 Å [YS₆ octahedron, angles 85 to 98°]", "S1": "1 Ag at 2.52 Å, 2 Y at 2.79 Å and 3 Ba (2 at 3.27 and 1 at 3.29 Å)", "S2": "3 Y (1 at 2.74 and 2 at 2.77 Å) and 2 Ba at 3.16 Å", "S3": "3 Ag (2 at 2.59 and 1 at 2.75 Å), 1 Y at 2.75 Å and 2 Ba at 3.22 Å"}, "shortest_distances_of_other_pairs_Å": {"Ag–Ba": 3.54}, "lowest_mixture_of_other_formulas": [{"formula": "BaY2S4", "space_group": "Pnma", "share_of_atoms": 0.467, "formation_energy_eV_per_atom": -2.511, "structure_is_from": "the Materials Project"}, {"formula": "Ba2YAg5S6", "space_group": "C2/m", "share_of_atoms": 0.467, "formation_energy_eV_per_atom": -1.248, "structure_is_from": "the Materials Project"}, {"formula": "BaS", "space_group": "Fm-3m", "share_of_atoms": 0.067, "formation_energy_eV_per_atom": -2.448, "structure_is_from": "the Materials Project"}], "energy_above_that_mixture_meV_per_atom": 7}, "notes_on_the_results": {"notes": ["Through its 4 S, Ag shares edges with 2 Ag, 3 Ba and 2 Y, and corners with 2 Ag (Ag–S–Ag 105°), 3 Ba and 1 Y. Through its 7 S, Ba shares faces with 2 Ba, edges with 3 Ag, 2 Ba and 4 Y, and corners with 3 Ag and 6 Y. Through its 6 S, Y shares edges with 2 Ag, 4 Ba and 4 Y, and corners with 1 Ag and 6 Ba.", "The formation energy is relative to fcc Ag, bcc Ba, hcp Y (ferromagnetic in r²SCAN+rVV10, unlike the real metal; the moments lower that metal by about 40 meV per Y atom) and orthorhombic S₈.", "The crystal lies 15 meV per atom above another structure of this formula, one from OQMD in space group Cmcm. That structure has a formation energy of −1.925 eV per atom and 24.0 Å³ per atom, and is listed with 12 atoms in its primitive cell. On its own mesh of k-points, that structure's gap is 1.9 eV in r²SCAN+rVV10.", "No moments survive from a start with parallel spins.", "The band gap is indirect, from Γ to the zone-boundary point k = (0, 0, 0.5). The least direct gap lies at the zone-boundary point k = (0, 0, 0.5). Here k is in the reciprocal axes of the conventional cell."], "on_the_method": {"known_error": "On compounds with a large volume per atom in our tests, it missed measured formation enthalpies by 0.06 eV per atom and volumes by 1.7% on average. Its competing phases and elements may have used any of our builds. Put on one zero, their energies agreed within 0.13 meV per atom in nine of ten, but about one magnetic run in fifty ended in another state."}}, "run_times": {"relaxation_and_ground_state": ["The learned potential PET-MAD, first guess at the structure, which DFT may not use (12 atoms): 12 s on 4 vCPUs (Intel Xeon).", "r²SCAN+rVV10 single point (12 atoms, 36 k-points, spin-polarised): 14 s on 4 vCPUs (AMD EPYC).", "r²SCAN+rVV10 single point (12 atoms, 144 k-points): 9 s on 16 vCPUs (AMD EPYC).", "r²SCAN+rVV10 relaxation (12 atoms, 36 k-points, 6 steps): 10 s on 16 vCPUs (AMD EPYC).", "r²SCAN+rVV10 single point with band energies, 2 runs (12 atoms, 36 k-points): 8 s (bands at 32 k-points) and 13 s (bands at 93 k-points) on 16 vCPUs (AMD EPYC).", "Together these used 12 vCPU-minutes."]}}